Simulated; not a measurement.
{"formula": "CeP5", "space_group": "P2_1/m", "property": "a calculation that gave no result", "of": {"calculation": "harmonic phonons", "settings": {"functional": "r2SCAN", "listed": true, "wide": true}}, "method": {"name": "harmonic phonons, for the crystal as relaxed in r²SCAN", "program": "dft"}, "notes": ["The remaining notes are on the crystal's structure and ground state.", "The measured crystal that matches it was made under high pressure, and may be only metastable at normal pressure.", "r²SCAN leaves the 4f electron of trivalent Ce at the Fermi level, which can make an insulator a metal. A partly filled 4f shell has several states in r²SCAN, and a calculation can end in one that is up to 0.1 eV per atom above the lowest.", "In our tests on intermetallic compounds and pnictides of trivalent Ce, HSE06 closed so narrow a gap in about half, and widened it in most others. So the gap in r²SCAN can be too wide as well as too narrow, and the crystal may be a metal.", "r²SCAN can choose the wrong magnetic order, or give one to a crystal that really has none."], "caution": "The crystal's structure or ground state is in some doubt; see the notes after the results.", "structure": {"cell": {"a": 4.924, "b": 9.637, "c": 5.545, "beta": 105.11}, "sites": [["Ce", "2e", 0.0347, 0.25, 0.3712], ["P", "2e", 0.2895, 0.25, 0.9264], ["P", "4f", 0.2937, 0.5402, 0.3914], ["P", "4f", 0.3803, 0.5905, 0.0377]], "relaxed_in": "r²SCAN", "starting_structure": "a measured one from the Crystallography Open Database"}, "ground_state": {"method": "r²SCAN", "program": "dft", "energy_above_hull_meV_per_atom": 0, "magnetic_order": "antiferromagnetic", "kind_of_order_is_decided_in_this_method": false}, "notes_on_the_results": {"notes": ["It was stopped before it finished.", "The remaining notes are on the crystal's structure and ground state.", "The magnetic order is undecided, since the lowest states are too close to rank with confidence."]}, "run_times": {"this_calculation": ["r²SCAN single point, 83 runs (spin-polarised): from 4.8 min (24 atoms, 192 k-points) to 2.3 h (48 atoms, 96 k-points) on 16 vCPUs, summing to 50 h.", "r²SCAN single point, 46 runs (spin-polarised): from 14 min (24 atoms, 192 k-points) to 1.7 h (48 atoms, 96 k-points) on 32 vCPUs (Intel Xeon), summing to 33 h.", "r²SCAN single point, with its SCF unconverged, 159 runs (spin-polarised): from 18 min (24 atoms, 192 k-points) to 3.3 h (48 atoms, 96 k-points) on 16 vCPUs, summing to 230 h.", "r²SCAN single point, stopped by an error, 3 runs (48 atoms, 96 k-points, spin-polarised): 45 min to 2.3 h each on 16 vCPUs (Intel Xeon), summing to 4.7 h.", "Together these used 5620 vCPU-hours."]}}